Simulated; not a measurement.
{"formula": "Ag3(SeO4)F", "space_group": "P-43m", "property": "Seebeck coefficient against doping and temperature", "of": {"carriers": "electrons"}, "method": {"name": "Boltzmann equation at a constant relaxation time, on HSE06's bands with spin–orbit coupling, as our own script fitted them to its levels and r²SCAN's", "program": "The DFT code and BoltzTraP2 26.3.1", "known_error": "In our tests on 16 doped crystals with gaps under 1 eV in r²SCAN, it missed 66 measured coefficients by 20 μV/K in the median, and nine in ten by under 70."}, "notes": ["BoltzTraP2 interpolated the bands from 65 k-points that symmetry leaves distinct, and misses further points near the edges by about 2 meV.", "Each mass is that of one parabolic band with as many electrons and the same conductivity or Seebeck coefficient.", "While one sign of carrier conducts, the coefficient depends on how the relaxation time changes with energy, and not on its length. The second set of values has scattering in proportion to the density of states, which in doped crystals missed measurements by more, nearly always falling short, and sometimes had the wrong sign.", "The highest power factor is sought among the dopings of 10¹⁷ to 10²¹ per cm³ that give the coefficient the carriers' own sign, and leave the Fermi level within 0.5 eV of the gap.", "Doping only moves the Fermi level in the static crystal's bands, which is crude at 10²¹ per cm³. Phonon drag and polarons are left out, and whether the crystal can be so doped or so heated isn't calculated.", "The remaining notes are on the crystal's structure and ground state.", "r²SCAN puts Cu's and Ag's filled d levels too high, so such a compound's gap is typically 0.8 to 1.5 eV too narrow, and can close."], "caution": "Some of these results are doubtful; see the notes after them.", "structure": {"cell": {"a": 5.101}, "sites": [["Ag", "3c", 0, 0.5, 0.5], ["Se", "1a", 0, 0, 0], ["O", "4e", 0.1874, 0.1874, 0.1874], ["F", "1b", 0.5, 0.5, 0.5]], "relaxed_in": "r²SCAN", "starting_structure": "a calculated one, made by putting other elements into a structure from the Materials Project or the Crystallography Open Database and relaxing it with the learned potential PET-OMat"}, "values": {"net_doping_per_cm3": [1e+18, 1e+19, 1e+20, 1e+21], "seebeck_coefficient_microvolt_per_K": {"300 K": [-365, -178, -52, null], "600 K": [-455, -261, -98, null], "900 K": [-508, -312, -135, null]}, "seebeck_coefficient_with_scattering_by_density_of_states_microvolt_per_K": {"300 K": [-316, -138, -33, null], "600 K": [-407, -216, -66, null], "900 K": [-459, -264, -96, null]}, "conductivity_over_relaxation_time_1e18_per_ohm_m_s": {"300 K": [0.075, 0.75, 7.1, null], "600 K": [0.074, 0.73, 7.1, null], "900 K": [0.072, 0.72, 6.9, null]}, "fermi_level_above_the_conduction_band_bottom_eV": {"300 K": [-0.04, 0.03, 0.2, null], "600 K": [-0.14, -0.01, 0.19, null], "900 K": [-0.26, -0.08, 0.18, null]}, "conductivity_mass_in_electron_masses": {"300 K": [0.37, 0.38, 0.4, null], "600 K": [0.38, 0.38, 0.4, null], "900 K": [0.39, 0.39, 0.41, null]}, "seebeck_mass_in_electron_masses": {"300 K": [0.37, 0.37, 0.38, null], "600 K": [0.37, 0.37, 0.38, null], "900 K": [0.37, 0.37, 0.38, null]}, "highest_power_factor_over_relaxation_time_1e10_W_per_m_K2_s": {"300 K": 2.5, "600 K": 7.0, "900 K": 13}, "doping_at_that_power_factor_per_cm3": {"300 K": 2e+19, "600 K": 6e+19, "900 K": 1e+20}, "seebeck_coefficient_at_that_power_factor_microvolt_per_K": {"300 K": -130, "600 K": -132, "900 K": -135}, "gap_of_these_bands_eV": 1.97}, "ground_state": {"method": "r²SCAN", "program": "dft", "energy_above_hull_meV_per_atom": 18, "magnetic_order": "none"}, "notes_on_the_results": {"notes": ["The bands are r²SCAN's, corrected by a fit to HSE06's own levels at 38 k-points. Near the edges the fit misses a point that is left out of it by about 2 meV, on average.", "The bands have a gap of 1.97 eV, against a gap of 0.64 eV in r²SCAN with spin–orbit coupling.", "Within 0.3 eV of their bottom, the conduction bands have minima at Γ (one valley).", "A null Seebeck coefficient at one doping is where the Fermi level would lie over 0.5 eV beyond the gap, which wasn't calculated."]}, "run_times": {"this_property": ["r²SCAN+SOC single point with band energies, 3 runs (9 atoms, 128 k-points): from 15 s (bands at 6 k-points) to 21 s (bands at 20 k-points) on 4 vCPUs (AMD EPYC), summing to 53 s.", "r²SCAN+SOC single point with band energies (9 atoms, 128 k-points, bands at 75 k-points): 17 s on 16 vCPUs (AMD EPYC).", "Gaussian-process model of a hybrid's correction to the bands, 3 runs: 1 s each on 4 vCPUs (AMD EPYC), summing to 3 s.", "HSE06+SOC single point with band energies, 2 runs (9 atoms, 32 k-points, light settings): 65 s (bands at 14 k-points) and 73 s (bands at 18 k-points) on 16 vCPUs (AMD EPYC).", "BoltzTraP2, band interpolation and Boltzmann transport (9 atoms, 22 bands, 65 irreducible k-points): 8 s on 4 vCPUs (AMD EPYC).", "BoltzTraP2, band interpolation and search for valleys (9 atoms, 22 bands, 65 irreducible k-points): 3 s on 4 vCPUs (AMD EPYC).", "Together these used 46 vCPU-minutes."]}}